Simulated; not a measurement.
{"formula": "C8H12Br2O4", "space_group": "P2_1/c", "property": "point defect", "of": {"defect": "Br vacancy"}, "method": {"name": "HSE06 supercell at one k-point, with the atoms held where r²SCAN+rVV10 left them after a search in PBEsol, and corrected for its size", "program": "VASP 6.6.1, with our DFT code for the band gap and the permittivities, and pydefect 0.10.1 for the correction", "known_error": "Seven anion vacancies' levels were 0.5 eV from measured ones on average."}, "notes": ["Charges from +3 to −1 were calculated, in a supercell of 104 atoms whose images lie 8.7 Å apart. There, at one mean-value k-point, away from Γ, VASP relaxed ten defect structures with PBEsol, and then, with r²SCAN+rVV10, the best at each charge that the defect held. A relaxation stops, often at its first step in the second functional, once it is predicted to gain under 4 meV more in the first or 8 meV in the second, and that gain is counted. One that runs out of steps may have up to 50 meV left. The size correction (after Kumagai and Oba) uses a static permittivity of 2.8 to 3.4 by axis.", "Only the nearest neighbours are listed, so longer bonds may be left out.", "The remaining notes are on the crystal's structure and ground state.", "In a crystal of molecules, the gap in r²SCAN+rVV10 was typically 35 to 45% narrower than by G₀W₀ in our tests."], "caution": "Some of these results are doubtful; see the notes after them.", "structure": {"cell": {"a": 4.365, "b": 11.834, "c": 10.459, "beta": 90.84}, "sites": [["C", "4e", 0.0575, 0.0017, 0.3161], ["C", "4e", 0.0706, 0.0411, 0.4532], ["C", "4e", 0.2302, 0.0796, 0.2286], ["C", "4e", 0.2939, 0.1398, 0.0171], ["H", "4e", 0.0561, 0.6211, 0.0456], ["H", "4e", 0.1754, 0.0119, 0.7186], ["H", "4e", 0.1817, 0.124, 0.9256], ["H", "4e", 0.3072, 0.0609, 0.4805], ["H", "4e", 0.2836, 0.2291, 0.0417], ["H", "4e", 0.5322, 0.1122, 0.0167], ["O", "4e", 0.1243, 0.0745, 0.1089], ["O", "4e", 0.4451, 0.1373, 0.2637], ["Br", "4e", 0.2585, 0.6476, 0.7928]], "relaxed_in": "r²SCAN+rVV10", "starting_structure": "a measured one from the Crystallography Open Database"}, "values": {"host_band_gap_eV": 5.69, "stable_charges": [1, 0, -1], "transition_levels": [{"charges": "+1/0", "above_valence_band_eV": 2.01, "below_conduction_band_eV": 3.67}, {"charges": "0/-1", "above_valence_band_eV": 4.45, "below_conduction_band_eV": 1.23}]}, "ground_state": {"method": "r²SCAN+rVV10", "program": "our DFT code", "energy_above_hull_meV_per_atom": 206, "magnetic_order": "none"}, "notes_on_the_results": {"notes": ["VASP then ran HSE06 on three of the defect's structures and on the perfect cell, with the atoms held. Those are the states that were stable in r²SCAN or might become so, and the hybrid hasn't tested any other charge. The valence-band top is the perfect cell's highest level, moved by r²SCAN's step from its k-point to the true top, and the gap of 5.7 eV is HSE06's by our DFT code.", "As the Fermi level rises through the gap, the defect's charge goes from +1 to 0, then −1. (+1/0) lies 2.01 eV above the valence-band top and 3.67 eV below the conduction-band bottom. (0/−1) lies 4.45 eV above the valence-band top and 1.23 eV below the conduction-band bottom.", "Counting from the valence-band top, the study from r²SCAN+rVV10's energies, in the same gap, has (+1/0) at 1.81 eV; (0/−1) at 4.39 eV.", "At a charge of +1, one O atom nearby moves 1.2 Å towards the site, and then has 1 C at 1.22 Å, while one other O atom moves 1.0 Å towards the site, and one C and one O have formed a bond of 1.50 Å. At a charge of 0, with one unpaired electron and 60% of the atoms' spin on one C, its nearest C (at first 1.99 Å away) moves about 0.3 Å outwards. At a charge of −1, its nearest C (at first 1.99 Å away) moves about 0.25 Å outwards.", "At a charge of +1, HSE06 leaves a force of 1.3 eV/Å, net of any in the perfect cell, on an atom, so that state might gain up to some tenths of an eV by relaxing.", "At a charge of −1 at least one starting structure didn't settle, or rearranged the whole cell, and is left out.", "In the study in r²SCAN, the last electron at a charge of −1 is bound hardly more deeply, if at all, than one that traps itself in the perfect crystal, which gains 1.36 eV with its self-interaction avoided. So it may belong or pass to the host, and that charge may not be stable. HSE06 often makes so wide a gap too narrow, by a few tenths of an eV or, in the widest, by over 2 eV, so levels may lie further from one edge or both than is given, and one just inside the true gap may be missed.", "The remaining notes are on the crystal's structure and ground state.", "Its volume ends 7% smaller than in the measured structure from which it began. The calculation leaves out thermal and zero-point expansion."]}, "run_times": {"this_property": ["Our DFT code, r²SCAN single point, 2 runs (52 atoms): 7 s (20 k-points) and 10 s (84 k-points) on 16 vCPUs (AMD EPYC).", "Our DFT code, r²SCAN single point with band energies, 4 runs (52 atoms): from 6 s (20 k-points, bands at 10 k-points) to 22 s (20 k-points, bands at 58 k-points) on 16 vCPUs (AMD EPYC), summing to 52 s.", "Our DFT code, HSE06 single point with band energies (52 atoms, 12 k-points, bands at 2 k-points): 2.1 min on 16 vCPUs (AMD EPYC).", "Our DFT code, r²SCAN DFPT Γ-point phonons, permittivity and Born charges with their ground state (52 atoms, 20 k-points): 21 min on 16 vCPUs (Intel Xeon).", "pydefect, finite-size charge corrections, 12 runs: 2 to 3 s each on 4 vCPUs, summing to 29 s.", "Its runs, timed or not, include those on the perfect crystal, and the semilocal search for the defect's structures."]}}